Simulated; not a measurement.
{"formula": "HfNb6Mo2", "space_group": "C2/m", "property": "orbital make-up of the electronic states", "method": {"name": "r²SCAN, with Löwdin's projections of the states", "program": "our DFT code", "known_error": "In our tests on 61 crystals, our DFT code and VASP agreed within 0.05 eV on a centre and 1 point on a share nine times in ten, but another choice of orbitals often changes a share by 10 to 60% of itself, and typically moves a centre by 0.1 eV, or by 0.3 for an early metal's d and 0.7 for a metal's p."}, "notes": ["Our DFT code projects the states on free atoms' orbitals, made orthogonal by Löwdin's method, and our own script averages over energy, so counts and shares are approximate.", "A shell's centre is the mean energy of the middle 80% of its filled states, over all its element's atoms, and its marks are the means around their 10% and 90% points. Its count includes its share of the bonds, so a formally empty shell has one too.", "Energies are from the Fermi level, and states are counted down to −17 eV. A shell may have gaps between its marks, so its centre is a mean and needn't be a level. Weight in a distant band can pull a mark far out, and the centre too.", "Densities of states are of both spins, and are converged to about 5%, except beside narrow peaks and in dips. Those at the Fermi level are averaged over about 0.1 eV, so beside a steep edge they take in its tail.", "The rest of the states lies in shells that aren't named, such as most elements' outer s, or in no orbital, as between the atoms. Most metals' empty p shells aren't projected on, so their neighbours' counts and shares take in part of that weight.", "These states are calculated without spin–orbit coupling, which would split Hf 5d."], "values": {"filled_shells": {"Hf 5d": {"electrons_per_atom": 2.9, "centre_eV": -1.76, "lower_mark_eV": -3.4, "upper_mark_eV": -0.3}, "Nb 4d": {"electrons_per_atom": 4.2, "centre_eV": -1.8, "lower_mark_eV": -3.5, "upper_mark_eV": -0.4}, "Mo 4d": {"electrons_per_atom": 5.3, "centre_eV": -1.85, "lower_mark_eV": -3.4, "upper_mark_eV": -0.5}}, "states_at_the_fermi_level_per_eV_per_atom": 1.07, "mean_states_per_eV_per_atom_in_ranges_from_the_fermi_level": {"−1.5 to 0 eV": 1.32, "−0.3 to 0 eV": 1.2, "0 to 0.3 eV": 0.9, "0 to 1.5 eV": 0.59}, "shares_at_the_fermi_level_percent": {"Nb 4d": 61, "Mo 4d": 16, "Hf 5d": 8, "the rest": 15}, "states_at_the_fermi_level_per_eV_per_atom_of_its_element": {"Hf 5d": 0.78, "Nb 4d": 0.97, "Mo 4d": 0.78}}, "structure": {"cell": {"a": 10.519, "b": 3.267, "c": 9.971, "beta": 110.57}, "sites": [["Hf", "2a", 0, 0, 0], ["Nb", "4i", 0.0072, 0, 0.3296], ["Nb", "4i", 0.324, 0, 0.1174], ["Nb", "4i", 0.3327, 0, 0.4386], ["Mo", "4i", 0.3285, 0, 0.7692]], "relaxed_in": "r²SCAN", "starting_structure": "a calculated one from the Alexandria database"}, "ground_state": {"method": "r²SCAN", "program": "our DFT code", "energy_above_hull_meV_per_atom": 13, "magnetic_order": "none"}, "notes_on_the_results": {"notes": ["Within 1.5 eV of the Fermi level the density of states, per eV and atom and averaged over about 0.1 eV, is highest (1.54) at the lower end of that range. Within 1.5 eV of the Fermi level it is lowest (0.44) at +0.80 eV."]}, "run_times": {"this_property": ["Our DFT code, r²SCAN single point with density of states (9 atoms, 12×12×12 k-mesh, 22×22×22 k-mesh for the density of states): 3.3 min on 16 vCPUs (AMD EPYC)."]}}